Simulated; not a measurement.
{"series": "Al(CH3)3Cl* + Rh(CO)2* → Al(CH3)2Cl* + Rh(CH3)(CO)2*, on the clean faces of conductors", "what_changes": "the face", "about": "These values are gathered from the members' own records, and the series may have further members that aren't given here. A pair of members is compared in the methods that have both. The methods disagree on it if two put it in opposite orders, each by more than any stated margin, and it's otherwise too close to tell if one is within that margin. Signs are counted likewise. A percentage is null where the mean size is within the margin. Agreement between methods doesn't show that they're right.", "quantities": [{"quantity": "the reaction's energy, in eV", "methods_and_checks": ["Plane-wave PAW DFT. rev-vdW-DF2 made the structures and vibrations, from starts that learned potentials proposed, and r²SCAN+rVV10, optB88-vdW and RPBE are single points on those structures. optB88-vdW is close kin to rev-vdW-DF2, so their agreement shows little, and RPBE has no dispersion, so it binds large fragments too weakly. A star marks what is adsorbed. Each fragment is alone in its cell on a clean face, where a film that grows is crowded and rough. Energies are electronic, with no zero-point energy unless they say so. Against 9 binding energies of H, O and small molecules on Ru, Rh and Ir, derived from measurements, the mean absolute error was 0.33 eV (29% of the mean size) in rev-vdW-DF2, 0.49 (43%) in r²SCAN+rVV10, 0.33 (29%) in optB88-vdW and 0.29 (25%) in RPBE. In rev-vdW-DF2, all of them were too strong. RPBE's error is mostly that of NH₃ and two alkanes, which it binds too weakly or not at all. In rev-vdW-DF2, 7 differences between them of over 0.2 eV (0.61 on average) were 25% off, and 100% had the right sign. So rev-vdW-DF2 missed our pass mark (0.2 eV and 25%, with differences under 50% off and 85% right in sign). Trends between faces are barely tested. No measured case had a halogen, a precursor or a large ligand, or was on Mo or a compound. In all 26 whole reactions that were checked against tabulated enthalpies (of metal halides, carbonyls and RuO₄), all four methods put the way from the gaseous precursor to the film too far uphill, by a mean 1.6 to 1.9 eV a molecule (47% to 57% of the mean size). Their spread doesn't show this error, and how it's shared among the steps is unknown."], "members": [{"member": "Rh(100)", "rev-vdW-DF2": -1.23, "r²SCAN+rVV10": -1.48, "optB88-vdW": -1.01, "RPBE": -0.57}, {"member": "Rh(111)", "note": "Al(CH3)3Cl* has a pose 1.26 eV lower in rev-vdW-DF2 that counts as broken, though its Al–C distance is only 2.71 Å, so its energy depends on where a bond is taken to end. Rh(CO)2* has a ligand that touches its Rh only by another atom than the usual C, which is 2.59 Å away. Rh(CH3)(CO)2* has a ligand that touches its Rh only by another atom than the usual C, which is 2.64 Å away.", "rev-vdW-DF2": -1.16, "r²SCAN+rVV10": -1.36, "optB88-vdW": -1.04, "RPBE": -0.86}, {"member": "Rh(211)", "note": "Al(CH3)3Cl* has a pose 0.72 eV lower in rev-vdW-DF2 that counts as broken, though its Al–C distance is only 2.72 Å, so its energy depends on where a bond is taken to end.", "rev-vdW-DF2": -1.39, "r²SCAN+rVV10": -1.43, "optB88-vdW": -1.3, "RPBE": -1.27}, {"member": "RhAl(110)", "note": "Al(CH3)3Cl* has a pose 0.47 eV lower in rev-vdW-DF2 that counts as broken, though its Al–C distance is only 2.76 Å, so its energy depends on where a bond is taken to end.", "rev-vdW-DF2": -0.34, "r²SCAN+rVV10": -0.25, "optB88-vdW": -0.33, "RPBE": -0.43}], "agreement": {"margin": 0.05, "all methods but RPBE": {"on_each_member's_sign": {"agree": 4, "disagree": 0}, "on_each_pair's_order": {"agree": 4, "disagree": 0, "too_close_to_tell": 2}}, "all methods": {"on_each_member's_sign": {"agree": 4, "disagree": 0}, "on_each_pair's_order": {"agree": 4, "disagree": 1, "too_close_to_tell": 1}}, "r²SCAN+rVV10 against rev-vdW-DF2": {"on_each_member's_sign": {"agree": 4, "disagree": 0}, "on_each_pair's_order": {"agree": 5, "disagree": 0, "too_close_to_tell": 1}, "mean_difference": -0.1, "mean_absolute_difference_as_percent_of_the_mean_size": 14.1, "mean_absolute_difference_in_changes_between_members_as_percent_of_their_mean_size": 36.6}, "optB88-vdW against rev-vdW-DF2": {"on_each_member's_sign": {"agree": 4, "disagree": 0}, "on_each_pair's_order": {"agree": 5, "disagree": 0, "too_close_to_tell": 1}, "mean_difference": 0.11, "mean_absolute_difference_as_percent_of_the_mean_size": 10.7, "mean_absolute_difference_in_changes_between_members_as_percent_of_their_mean_size": 20.5}, "RPBE against rev-vdW-DF2": {"on_each_member's_sign": {"agree": 4, "disagree": 0}, "on_each_pair's_order": {"agree": 5, "disagree": 1}, "mean_difference": 0.247, "mean_absolute_difference_as_percent_of_the_mean_size": 28.4, "mean_absolute_difference_in_changes_between_members_as_percent_of_their_mean_size": 75.5}}}, {"quantity": "the barrier, as the rise from the reactants to the highest of them, the top and the products, in eV", "methods_and_checks": ["Plane-wave PAW DFT. rev-vdW-DF2 made the structures and vibrations, from starts that learned potentials proposed, and r²SCAN+rVV10, optB88-vdW and RPBE are single points on those structures. optB88-vdW is close kin to rev-vdW-DF2, so their agreement shows little, and RPBE has no dispersion, so it binds large fragments too weakly. A star marks what is adsorbed. Each fragment is alone in its cell on a clean face, where a film that grows is crowded and rough. Energies are electronic, with no zero-point energy unless they say so. Against 15 barriers of small molecules on Ru, Rh, Ir and NiAl, derived from measurements (three are those of functionals that match molecular beams, one of them RPBE), the mean absolute error was 0.41 eV (46% of the mean size) in rev-vdW-DF2, 0.50 (55%) in r²SCAN+rVV10, 0.35 (39%) in optB88-vdW and 0.16 (18%) in RPBE. On average rev-vdW-DF2 put the 7 from the gas 0.56 eV (77%) too low, the 5 splittings on the surface 0.29 eV (31%) too low and the 3 recombinations 0.28 eV (22%) too high. In rev-vdW-DF2, 29 differences between them of over 0.2 eV (0.87 on average) were 58% off, and 86% had the right sign. So rev-vdW-DF2 missed our pass mark (0.2 eV and 25%, with differences under 50% off and 85% right in sign). RPBE met it. Trends between faces are barely tested. No measured case had a halogen, a precursor or a large ligand, or was on Mo or a silicide. In all 26 whole reactions that were checked against tabulated enthalpies (of metal halides, carbonyls and RuO₄), all four methods put the way from the gaseous precursor to the film too far uphill, by a mean 1.6 to 1.9 eV a molecule (47% to 57% of the mean size). Their spread doesn't show this error, and how it's shared among the steps is unknown."], "members": [{"member": "Rh(100)", "note": "On the lowest proposed path DFT couldn't converge this step's saddle, so the barrier is only an estimate, which may be too high or too low. Further bonds part past its top. The minimum just before the top, with the reactants side by side, lies 0.14 eV below them apart, so the barrier from there is that much higher.", "rev-vdW-DF2": 0.32, "r²SCAN+rVV10": 0.26, "optB88-vdW": 0.45, "RPBE": 0.76}, {"member": "Rh(111)", "note": "On the lowest proposed path DFT couldn't converge this step's saddle, so the barrier is only an estimate, which may be too high or too low. Al(CH3)3Cl* has a pose 1.26 eV lower in rev-vdW-DF2 that counts as broken, though its Al–C distance is only 2.71 Å, so its energy depends on where a bond is taken to end. Rh(CO)2* has a ligand that touches its Rh only by another atom than the usual C, which is 2.59 Å away. Rh(CH3)(CO)2* has a ligand that touches its Rh only by another atom than the usual C, which is 2.64 Å away. ", "rev-vdW-DF2": 0.19, "r²SCAN+rVV10": 0.22, "optB88-vdW": 0.17, "RPBE": 0.32}, {"member": "RhAl(110)", "note": "Al(CH3)3Cl* has a pose 0.47 eV lower in rev-vdW-DF2 that counts as broken, though its Al–C distance is only 2.76 Å, so its energy depends on where a bond is taken to end.", "rev-vdW-DF2": 0.71, "r²SCAN+rVV10": 0.9, "optB88-vdW": 0.58, "RPBE": 0.41}], "agreement": {"margin": 0.05, "all methods but RPBE": {"on_each_member's_sign": {"agree": 3, "disagree": 0}, "on_each_pair's_order": {"agree": 2, "disagree": 0, "too_close_to_tell": 1}}, "all methods": {"on_each_member's_sign": {"agree": 3, "disagree": 0}, "on_each_pair's_order": {"agree": 1, "disagree": 1, "too_close_to_tell": 1}}, "r²SCAN+rVV10 against rev-vdW-DF2": {"on_each_member's_sign": {"agree": 3, "disagree": 0}, "on_each_pair's_order": {"agree": 2, "disagree": 0, "too_close_to_tell": 1}, "mean_difference": 0.0533, "mean_absolute_difference_as_percent_of_the_mean_size": 23.0, "mean_absolute_difference_in_changes_between_members_as_percent_of_their_mean_size": 48.1}, "optB88-vdW against rev-vdW-DF2": {"on_each_member's_sign": {"agree": 3, "disagree": 0}, "on_each_pair's_order": {"agree": 3, "disagree": 0}, "mean_difference": -0.00667, "mean_absolute_difference_as_percent_of_the_mean_size": 23.0, "mean_absolute_difference_in_changes_between_members_as_percent_of_their_mean_size": 50.0}, "RPBE against rev-vdW-DF2": {"on_each_member's_sign": {"agree": 3, "disagree": 0}, "on_each_pair's_order": {"agree": 2, "disagree": 1}, "mean_difference": 0.09, "mean_absolute_difference_as_percent_of_the_mean_size": 71.3, "mean_absolute_difference_in_changes_between_members_as_percent_of_their_mean_size": 142.3}}}]}